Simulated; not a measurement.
{"formula": "Sc3Ni", "space_group": "Pnma", "property": "relaxed structure and formation energy", "method": {"name": "r²SCAN", "program": "dft", "known_error": "On alloys and other crystals with few anions or none in our tests, it missed measured formation enthalpies by 0.05 eV per atom and volumes by 1.5% on average. Its competing phases and elements may have used any of our builds. Put on one zero, their energies agreed within 0.13 meV per atom in nine of ten, but about one magnetic run in fifty ended in another state."}, "notes": ["A learned potential took the relaxation's first steps, and DFT finished it. No distortion of lower symmetry was looked for, except any that an order of spins or orbitals brings, so the crystal may be unstable against one.", "The hull is built from a list of measured and predicted phases of these elements, in the same method. Most of those were relaxed by a learned potential and then loosely by DFT, which in a few left the potential's cell as it was.", "In our tests the cohesive energies of 22 transition metals missed by 0.4 eV per atom on average, and a compound carries its elements' errors in proportion.", "The states at the Fermi level are averaged over about 0.1 eV.", "A label such as Sc1 counts that element's sites, in the structure's order.", "The formation energy is relative to hcp Sc (ferromagnetic in r²SCAN, unlike the real metal; the moments lower that metal by about 40 meV per Sc atom) and ferromagnetic fcc Ni."], "values": {"formation_energy_eV_per_atom": -0.257, "energy_above_hull_meV_per_atom": 0, "cohesive_energy_eV_per_atom": 4.44, "band_gap_eV": 0.0, "states_at_fermi_level_per_eV_per_atom": 1.08, "unenhanced_sommerfeld_coefficient_mJ_per_K2_per_mol_of_atoms": 2.56, "density_g_per_cm3": 3.92, "volume_Å3_per_atom": 20.51, "magnetic_order": "none", "dimensions_of_bonding": 3, "is_polar": false, "nearest_neighbours_Å": {"Sc–Ni": 2.53}, "neighbours": {"Sc1": "2 Ni at 2.53 and 2.57 Å (130° apart) and 10 Sc at 3.20 to 3.48 Å", "Sc2": "3 Ni (1 at 2.57, 1 at 2.72 and 1 at 3.11 Å, the nearest two 99° apart) and 10 Sc at 3.20 to 3.37 Å", "Ni": "8 Sc (6 at 2.53 to 2.72 and 2 at 3.11 Å)"}, "lowest_mixture_of_other_formulas": [{"formula": "Sc2Ni", "space_group": "Pnma", "share_of_atoms": 0.75, "formation_energy_eV_per_atom": -0.337, "structure_is_by_analogy": true}, {"formula": "Sc", "share_of_atoms": 0.25}], "energy_above_that_mixture_meV_per_atom": -5}, "structure": {"cell": {"a": 6.279, "b": 8.861, "c": 5.899}, "sites": [["Sc", "4c", 0.0326, 0.25, 0.122], ["Sc", "8d", 0.183, 0.0614, 0.6881], ["Ni", "4c", 0.4069, 0.25, 0.9626]], "relaxed_in": "r²SCAN", "before_relaxation": {"source": "a calculated one from the Alexandria database", "space_group": "Pnma", "cell": {"a": 6.308, "b": 8.775, "c": 5.949}, "sites": [["Sc", "4c", 0.0282, 0.25, 0.1189], ["Sc", "8d", 0.1851, 0.0596, 0.6872], ["Ni", "4c", 0.4076, 0.25, 0.9631]]}}, "notes_on_the_results": {"notes": ["Another structure of this formula, one built by analogy in space group Pnma too but with its atoms arranged differently, lies 10 meV per atom above the crystal.", "The relaxed crystal is itself among the listed phases, one built by analogy with a form of Y₃Ni.", "No lower state came from starting with parallel or opposed spins."]}, "run_times": {"relaxation_and_ground_state": ["The learned potential PET-OMat, first guess at the structure, which DFT may not use (16 atoms): 8 s on 4 vCPUs (AMD EPYC).", "r²SCAN single point, 2 runs (16 atoms): 21 s (150 k-points, light settings) and 49 s (36 k-points, spin-polarised) on 4 vCPUs (AMD EPYC).", "r²SCAN single point, 19 runs (16 atoms): from 14 s (280 k-points) to 58 s (150 k-points, spin-polarised, light settings) on 16 vCPUs (AMD EPYC), summing to 8.4 min.", "r²SCAN relaxation (16 atoms, 120 k-points, 6 steps): 20 s on 16 vCPUs (AMD EPYC).", "r²SCAN single point with band energies (16 atoms, 150 k-points, bands at 143 k-points): 20 s on 16 vCPUs (AMD EPYC).", "Together these used 2.5 vCPU-hours."]}}